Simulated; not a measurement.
{"film": "amorphous Si₃N₄", "guest": "K", "method": "Plane-wave PAW DFT in our DFT code, at Γ, in fixed periodic cells with one added atom of the guest. Many starts were proposed by a learned potential, and r²SCAN found every structure here, with a cutoff of 330 eV, coarse grids and a held total spin. Energies are single points at those structures, with a free spin and the program's search for lower electronic states, in r²SCAN, r²SCAN+rVV10 and PBEsol at 570 eV, and in HSE06 and DD-PBE0 at 510 eV. (The cutoffs are smooth, and the program's warnings quote their upper ends, 10% higher.) Another method may prefer another site, spin or path than r²SCAN's. DD-PBE0 is PBE0 with 1/ε∞ of exact exchange, here 0.24. A full shell with a wide gap was tested for a magnetic state only in r²SCAN. There is no spin–orbit coupling, and no thermal or zero-point term. A cell's highest filled and lowest empty Kohn–Sham levels are given where they lie at the guest, shifted for its images, which can put them outside the gap.", "cells": "The film is modelled by 6 periodic cells, with no surface, which were chosen from 32 for a low energy, a wide gap and few dangling bonds. First learned NEP potentials quenched them from the melt at a median rate of about 20 K/ps and a chosen density, with springs against gas molecules, and the learned PET-MAD-S 1.6 annealed those. r²SCAN, in an earlier build of our DFT code, then aged each by keeping whichever of over 100 local disturbances lowered it, and r²SCAN+rVV10 relaxed it to zero stress. This record uses 4 of them.", "check_against_measurements": "We found no measured energy of solution or charge level to check these against. Ten ions' bonds in silica, two silicate glasses and As₂Se₃ were a mean of 3.7% from those in X-ray absorption, and mostly too long, which missed our mark of 3%. The measured ions have compensating charges nearby, which these lack, and six are in a glass of another composition.", "known_errors": "Cells scatter by a median 0.14 eV, and in 10 trials another seed's first search moved the stablest energy by a mean of 0.15 eV (each about 6% of a typical one), and at worst by 0.65 eV. In cells four times as large, 9 energies at charge +1 moved by a mean of 0.02 eV (about 1%), 16 at +2 by 0.10 eV (2%), and 10 at higher charges by 0.25 eV (5%), and at worst by 0.53 eV. About a tenth of charged sites have a potential that is centred away from the guest, and can be further off. VASP's r²SCAN, at the same structures, differed from 21 energies of solution by a mean of 0.04 eV (1.5%). A search twice as hard found a site over 0.1 eV lower for 16 of 81 charges, and ended that much higher for 3. Real films have rarer and deeper sites, and other defects, than a few small cells do, and their density may differ.", "film_alone": {"atoms_in_a_cell": {"N": 64, "Si": 48}, "density_g_per_cm3": 3.08, "r²SCAN_permittivity_at_Γ_as_a_median_of_three_cells": {"static": 8.44, "optical": 4.11}, "gap_at_Γ_eV": {"r²SCAN": 3.44, "r²SCAN+rVV10": 3.4, "PBEsol": 2.91, "HSE06": 4.31, "DD-PBE0": 4.98}, "flaws_summed_over_these_cells": {"N with 4 bonds": 14, "N with 2 bonds": 8, "Si with 5 bonds": 6}}, "definitions": "An energy of solution is that of moving one atom from its own crystal (bcc K, relaxed in each semilocal method on a dense mesh), or from the vacuum, to the lowest site found in a cell. Any electrons go to or from the middle of that method's gap. A real contact sets another Fermi level, and each eV higher adds the charge × 1 eV, so a negative energy needn't mean that the metal dissolves. A charge is the whole cell's, and needn't be the guest's oxidation state. Its images are corrected by Kumagai and Oba's scheme. Charges from 0 to +1 were tried. A learned potential relaxed over 100 starts in a cell, in its voids and its bonds, and at each charge r²SCAN relaxed the lowest few and some others. In cell 1 r²SCAN also started from low sites found there for Rb. The guest replaces no atom, so a slow reaction with the film could end lower. A charge has values only if r²SCAN leaves no loose electron, hole or spin in the film in at least half of the cells, though the film's own bonds may take up or give a pair of electrons. A level under 0 or over the gap lies in a band. Two of the film's atoms count as bonded up to 0.33 Å over their covalent radii's sum, unless both are Si, Ge, B or P and they share two or more N, O or C neighbours. A bond is listed as broken or made only if their distance also changes by over 0.5 Å, and a metal's contacts with metals, Si or Ge aren't listed.", "stablest_charge_at_mid-gap": {"r²SCAN": "+1", "r²SCAN+rVV10": "+1", "PBEsol": "+1", "HSE06": "+1", "DD-PBE0": "+1"}, "its_mean_energy_of_solution_eV": {"from_its_crystal": {"r²SCAN": -0.77, "r²SCAN+rVV10": -1.04, "PBEsol": -0.82}, "from_the_free_atom": {"r²SCAN": -1.62, "r²SCAN+rVV10": -1.96, "PBEsol": -1.74, "HSE06": -1.5, "DD-PBE0": -1.52}}, "references'_moments_μB": {"the_free_atom": 1.0}, "methods_agree_on": {"the_sign_from_its_crystal": true, "the_sign_from_the_free_atom": true}, "by_charge": {"+1": {"mean_from_its_crystal_eV": {"r²SCAN": -0.77, "r²SCAN+rVV10": -1.04, "PBEsol": -0.82}, "mean_from_the_free_atom_eV": {"r²SCAN": -1.62, "r²SCAN+rVV10": -1.96, "PBEsol": -1.74, "HSE06": -1.5, "DD-PBE0": -1.52}, "r²SCAN_lowest_sites": {"cell 1": {"from_its_crystal_eV": -1.48, "charge_correction_in_that_eV": 0.12, "film's_bonds_changed": {"broken": {"Si–N": 6}, "made": {"Si–N": 9}}, "neighbours_Å": "N 2.68, N 2.84, N 2.86, N 2.88, N 2.90, N 2.93, N 3.00, N 3.08, N 3.32", "guest's_Bader_charge_e": 0.83, "cell's_moment_μB": 0, "atoms_within_3.6_Å_of_the_guest_xyz": "N -1.28 2.06 -1.15; N 0.94 2.15 1.60; N -1.43 -2.30 -0.91; N 2.03 1.78 -1.00; N 0.07 -2.43 1.59; N 2.48 -1.42 0.66; N 0.12 0.70 -2.92; N 1.14 -0.25 2.86; Si 1.55 -1.75 2.12; Si -0.28 -3.25 0.11; Si -2.73 1.21 -1.32; N -3.28 -0.20 -0.46; Si 1.55 2.95 0.20; Si 1.69 1.23 -2.62; Si -2.85 -1.84 0.00; N -2.63 -1.64 1.71; Si 1.92 1.29 2.75"}, "cell 2": {"from_its_crystal_eV": 0.4, "charge_correction_in_that_eV": 0.25, "film's_bonds_changed": "none", "neighbours_Å": "N 2.45, N 2.62, N 2.68, N 2.69, N 2.73, Si 2.80, N 2.81, N 2.88, N 2.89, N 3.01, N 3.15", "guest's_Bader_charge_e": 0.77, "cell's_moment_μB": 0, "atoms_within_3.6_Å_of_the_guest_xyz": "N -1.93 0.56 1.41; N -1.23 -1.38 -1.86; N 2.41 0.37 -1.12; N 0.13 1.44 -2.26; N 1.66 -1.99 -0.87; Si 2.49 1.25 0.30; N 1.30 2.49 0.08; N -0.10 -0.97 2.70; Si -1.71 -1.02 2.09; N 2.25 0.26 1.79; Si 0.37 -2.00 -2.06; N -1.79 -2.27 0.85; Si 1.53 0.55 -2.55; Si 0.93 0.41 2.94; N 0.25 1.91 2.49; Si 0.48 2.93 -1.41; Si -2.43 -2.08 -0.79; Si -3.24 0.63 0.27; Si -1.50 1.96 2.42; Si 3.13 -1.16 -1.02; N 1.05 -0.98 -3.28"}, "cell 3": {"from_its_crystal_eV": -0.81, "charge_correction_in_that_eV": 0.24, "film's_bonds_changed": "none", "neighbours_Å": "N 2.59, N 2.60, N 2.64, N 2.85, N 2.91, N 2.95, Si 3.08, N 3.13, N 3.20, N 3.32", "guest's_Bader_charge_e": 0.8, "cell's_moment_μB": 0, "highest_filled_level": {"over_the_film's_valence_edge_eV": -0.56, "share_on_the_guest": 0.0}, "atoms_within_3.6_Å_of_the_guest_xyz": "N -0.72 -0.79 -2.36; N 1.38 -1.87 1.16; N -0.86 -0.62 2.42; N -2.31 -1.65 -0.29; N 1.77 1.01 -2.08; Si 0.46 0.37 -2.85; N 0.75 2.86 0.07; Si 0.10 -2.07 2.17; Si 0.06 0.88 2.90; Si 2.15 2.07 0.78; N 1.70 1.28 2.29; N 3.10 0.80 0.05; N -0.95 2.12 2.31; N -3.13 0.50 1.00; Si -0.71 3.13 0.95; N -2.01 2.70 -0.20; Si -3.43 -0.50 -0.42; Si -2.64 -0.40 2.40"}, "cell 4": {"from_its_crystal_eV": -1.2, "charge_correction_in_that_eV": 0.07, "film's_bonds_changed": {"broken": {"Si–N": 6}, "made": {"Si–N": 4}}, "neighbours_Å": "N 2.56, N 2.69, N 2.69, N 2.78, N 2.90, N 2.92, N 3.24", "guest's_Bader_charge_e": 0.81, "cell's_moment_μB": 0, "atoms_within_3.6_Å_of_the_guest_xyz": "N 1.29 -0.62 2.12; N 1.36 1.71 -1.57; N -2.46 0.88 0.62; N -0.07 -2.28 -1.60; N -0.20 2.29 1.77; N 2.39 -1.67 -0.24; Si 1.70 -1.99 1.33; Si -1.63 2.44 0.77; N -2.00 -0.79 -2.41; Si 1.59 -2.31 -1.65; Si -0.75 -3.15 -0.28; N 0.29 -3.05 1.12; N -1.10 2.98 -0.77; Si -0.04 2.59 -2.10; N -2.30 -2.43 -0.14; Si 2.39 0.53 -2.46"}}}}, "charges_with_no_value": {"0": "In r²SCAN an electron lies in the film, away from the guest, in most or all of the cells."}, "doubts": ["Some of these results are doubtful; see the notes after them."], "notes_on_the_results": {"doubts": ["At charge +1 in cell 1, the guest binds to or undoes a flaw of the cell's own (N with 2 bonds, N with 4 bonds, Si with 5 bonds), which may hold some of the charge, and may be rarer in a real film.", "At charge +1 in cell 1, the film ends 0.45 eV lower in r²SCAN once the guest is taken out again, and that gain isn't counted.", "At charge +1 in cell 3, the guest binds to or undoes a flaw of the cell's own (N with 2 bonds), which may hold some of the charge, and may be rarer in a real film.", "At charge +1 in cell 4, the guest binds to or undoes a flaw of the cell's own (N with 2 bonds, N with 4 bonds, Si with 5 bonds), which may hold some of the charge, and may be rarer in a real film.", "At charge +1 in cell 4, the film ends 0.51 eV lower in r²SCAN once the guest is taken out again, and that gain isn't counted."]}, "run_times": ["the guest's starting places, by geometry alone, 4 runs: 9 to 10 s each on 4 vCPUs (AMD EPYC).", "relaxations with a learned potential, and not DFT, 16 runs (113 atoms): 4 to 51 s each on one shared H100.", "relaxations at each charge, in r²SCAN at the searches' cutoff, in our DFT code, 4 runs (113 atoms): 430 to 681 s each on 8 vCPUs (AMD EPYC, Intel Xeon).", "relaxations at each charge, in r²SCAN at the searches' cutoff, in our DFT code, 2 runs (113 atoms): 2 to 30 s each on 4 vCPUs (AMD EPYC, AMD EPYC 9755).", "relaxations of the film with the guest taken out, in r²SCAN at the searches' cutoff, in our DFT code, 5 runs (112 atoms): 40 to 67 s each on 4 vCPUs (AMD EPYC, AMD EPYC 9755).", "single points in r²SCAN, with the search for lower states, in our DFT code, 3 runs (112 atoms): 28 to 81 s each on 8 vCPUs (AMD EPYC, AMD EPYC 9755).", "single points in r²SCAN, then r²SCAN+rVV10, then PBEsol, with the search for lower states, in our DFT code, 8 runs (112 to 113 atoms): 47 to 87 s each on 8 vCPUs (AMD EPYC, AMD EPYC 9755, Intel Xeon).", "single points in HSE06, then DD-PBE0, with the search for lower states, in our DFT code, 7 runs (112 to 113 atoms): 11 to 22 s each on one H200.", "single points in HSE06, then DD-PBE0, with the search for lower states, in our DFT code (113 atoms): 13 s on one H100.", "the free atom in r²SCAN, in our DFT code (1 atoms): 40 s on 8 vCPUs (AMD EPYC).", "the free atom in r²SCAN+rVV10, in our DFT code (1 atoms): 37 s on 8 vCPUs (AMD EPYC).", "the free atom in PBEsol, in our DFT code (1 atoms): 19 s on 8 vCPUs (AMD EPYC).", "the free atom in HSE06, in our DFT code (1 atoms): 25 s on 8 vCPUs (AMD EPYC).", "the free atom in DD-PBE0, in our DFT code (1 atoms): 29 s on 8 vCPUs (AMD EPYC).", "the guest's own crystal, relaxed in r²SCAN, in our DFT code (1 atoms): 12 s on 8 vCPUs (AMD EPYC).", "the guest's own crystal, relaxed in r²SCAN+rVV10, in our DFT code (1 atoms): 15 s on 8 vCPUs (AMD EPYC).", "the guest's own crystal, relaxed in PBEsol, in our DFT code (1 atoms): 11 s on 8 vCPUs (AMD EPYC)."]}